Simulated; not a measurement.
{"formula": "SrZnSbH", "space_group": "P4/nmm", "property": "Mössbauer parameters", "of": {"nucleus": "121Sb"}, "method": {"name": "r²SCAN", "program": "dft", "known_error": "In our tests its isomer shifts missed 16 measured ones by 0.5 mm/s on average, and its quadrupole couplings missed 83 measured ones of various elements, three of them Sb's, by 10% in the median."}, "notes": ["The parameters are for atoms at rest. Velocities are for the γ ray of 37.13 keV. The coupling is eQVzz, for the ground level's tabulated quadrupole moment Q of −543 mb (Stone, IAEA, INDC(NDS)-0833, 2021).", "The isomer shift is against InSb, from the density at the nucleus by a straight line that is fitted to the measured shifts of 16 sites. In our tests that line put InSb itself at +0.47 mm/s, and not at zero. How well it ranks similar crystals hasn't been tested.", "Spin–orbit coupling is left out, which can move the gradients at and beside Sb. In our tests it moved some heavy elements' by next to nothing, and Bi's in Bi₂Se₃ by over half."], "caution": "The crystal's structure or ground state is in some doubt; see the notes after the results.", "values": {"sites": {"Sb": {"isomer_shift_mm_per_s": 0.9, "quadrupole_coupling_mm_per_s": -0.42, "Vzz_1e21_V_per_m2": 0.97, "asymmetry": 0, "Vzz_axis": "along c"}}}, "structure": {"origin_choice": 2, "cell": {"a": 4.331, "c": 9.157}, "sites": [["Sr", "2c", 0.25, 0.25, 0.3615], ["Zn", "2a", 0.75, 0.25, 0], ["Sb", "2c", 0.25, 0.25, 0.8173], ["H", "2b", 0.75, 0.25, 0.5]], "relaxed_in": "r²SCAN", "starting_structure": "a calculated one, made by putting other elements into a structure from the Materials Project or the Crystallography Open Database and relaxing it with the learned potential PET-OMat"}, "ground_state": {"method": "r²SCAN", "program": "dft", "energy_above_hull_meV_per_atom": 94, "magnetic_order": "none"}, "notes_on_the_results": {"notes": ["By Löwdin's projections, Sb's valence shell holds 1.63 s and 4.34 p electrons, of which the p orbital along the axis of Vzz holds 1.45 electrons, and the two across it 1.44 each on average. These counts move charge from anions to cations, so they compare only between sites with like neighbours, and to about 0.03 electron. In our tests an imbalance of under 0.2 electron followed the gradient poorly. In a few test crystals an s electron was worth about −19 mm/s of shift, and a p electron +1.", "The remaining notes are on the crystal's structure and ground state.", "The crystal lies 94 meV per atom above another structure of this formula, one from Alexandria in space group P3m1.", "The ground state's bands, in r²SCAN, touch or overlap only slightly, and that functional can close a real gap."]}, "run_times": {"this_property": ["r²SCAN single point with electric field gradients (8 atoms, 2,352 k-points): 13 s on 16 vCPUs (Intel Xeon).", "r²SCAN single point with electric field gradients (8 atoms, 1,152 k-points): 34 s on 4 vCPUs (Intel Xeon).", "r²SCAN single point (8 atoms, 512 k-points): 26 s on 4 vCPUs (Intel Xeon).", "Together these used 7.5 vCPU-minutes."]}}